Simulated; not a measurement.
{"formula": "Nb3WS6", "space_group": "P6_322", "property": "electric field gradients and quadrupole couplings", "method": {"name": "r²SCAN", "program": "dft", "known_error": "In our tests on 74 crystals, none a known magnet or with a U, 83 quadrupole couplings lay typically 10% from the measured ones, but small ones can be far off, and in four salts with nearly degenerate d orbitals Fe's Mössbauer splittings were mostly 1.6 to 3 times too large."}, "notes": ["The gradients are for atoms at rest. Vzz is the tensor's principal value of largest size. A coupling is the size of eQVzz/h, for the isotope's tabulated quadrupole moment Q (Stone, IAEA, INDC(NDS)-0833, 2021). A site's number counts its element's sites in the structure's order.", "Spin–orbit coupling is left out, which can move the gradients at and beside W. In our tests it moved some heavy elements' by next to nothing, and Bi's in Bi₂Se₃ by over half.", "We haven't compared a gradient at W with measurement, so the known error doesn't cover it.", "The remaining notes are on the crystal's structure and ground state.", "The magnetic orders were compared without spin–orbit coupling, which is strong on W, and can change which is lowest.", "r²SCAN can give a metal moments that are too large, or that the real one lacks, and can choose the wrong order."], "caution": "Some of these results are doubtful; see the notes after them.", "structure": {"cell": {"a": 5.79, "c": 12.242}, "sites": [["Nb", "2a", 0, 0, 0], ["Nb", "4f", "1/3", "2/3", 0.5038], ["W", "2c", "1/3", "2/3", 0.25], ["S", "12i", 0.0048, 0.336, 0.1288]], "relaxed_in": "r²SCAN", "starting_structure": "a guess, made by putting other elements into another crystal's structure, and relaxing or resizing it with learned potentials"}, "values": {"sites": {"Nb1": {"Vzz_1e21_V_per_m2": -3.3, "asymmetry": 0.0, "Vzz_axis": "along c", "isotope": "93Nb", "quadrupole_coupling_size_MHz": 25.6, "highest_NQR_line_MHz": 4.26}, "Nb2": {"Vzz_1e21_V_per_m2": -3.69, "asymmetry": 0.11, "Vzz_axis": "along c", "isotope": "93Nb", "quadrupole_coupling_size_MHz": 28.5, "highest_NQR_line_MHz": 4.75}, "W": {"Vzz_1e21_V_per_m2": 12.5, "asymmetry": 0.2}, "S": {"Vzz_1e21_V_per_m2": 2.26, "asymmetry": 0.53, "isotope": "33S", "quadrupole_coupling_size_MHz": 3.79, "highest_NQR_line_MHz": 1.98}}}, "ground_state": {"method": "r²SCAN", "program": "dft", "energy_above_hull_meV_per_atom": 90, "magnetic_order": "antiferromagnetic"}, "notes_on_the_results": {"notes": ["By Löwdin's projections, Nb1's d orbitals hold 4.25 electrons, and dxy + dx²−y² − (dxz + dyz)/2 − dz² is +0.05, with z along the axis of Vzz; Nb2's d orbitals hold 4.21 electrons, and dxy + dx²−y² − (dxz + dyz)/2 − dz² is +0.04, with z along the axis of Vzz. These counts move charge from anions to cations, so they compare only between sites with like neighbours, and to about 0.03 electron. A positive imbalance makes Vzz more positive, but uneven p orbitals, which aren't counted, often outweigh it.", "At W and S, a coarser mesh of k-points may change the gradient by up to a quarter, or by 0.04 × 10²¹ V/m² where it is small.", "The gradients are those of the magnetic state, whose order, uneven filling of the orbitals or slight distortion can give a site a gradient or an asymmetry that the structure's symmetry forbids. Where it makes a site's atoms differ, the largest is given. Vzz runs from +2.05 to +2.26 at S. An NQR line leaves out the hyperfine field of that order, which would split it.", "The remaining notes are on the crystal's structure and ground state.", "The ground state's bands, in r²SCAN, touch or overlap only slightly, and that functional can close a real gap."]}, "run_times": {"this_property": ["r²SCAN single point with electric field gradients, 2 runs (40 atoms, spin-polarised): 5.0 min (72 k-points) and 7.4 min (144 k-points) on 16 vCPUs (Intel Xeon).", "r²SCAN single point (40 atoms, 200 k-points, spin-polarised): 11 min on 16 vCPUs (Intel Xeon).", "Together these used 6.3 vCPU-hours."]}}